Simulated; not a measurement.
{"formula": "Fe(VO)2(PO4)2", "space_group": "P2_1/c", "property": "magnetic ground state among collinear orders", "method": {"name": "r²SCAN+U (U = 2.5 eV on Fe and 1 eV on V)", "program": "dft", "known_error": "On oxides and halides with a U in our tests, it told rightly whether a magnet has a net moment or is an antiferromagnet in 158 of 184, missed measured ordered moments by 0.3 μB on average, and gave an order to 10 of 11 that really have none. Its competing phases and elements may have used any of our builds. Put on one zero, their energies agreed within 0.13 meV per atom in nine of ten, but about one magnetic run in fifty ended in another state."}, "notes": ["The moments are spins alone, and a site's is that within a sphere whose radius is about 0.4 of its atom's shortest bond.", "A label such as O2 counts that element's sites, in the structure's order.", "In our tests on oxides, the gap in r²SCAN with a U missed measured ones by 0.5 eV on average, and was about as often too wide as too narrow."], "caution": "Some of these results are doubtful; see the notes after them.", "structure": {"cell": {"a": 6.351, "b": 7.335, "c": 7.41, "beta": 90.12}, "sites": [["Fe", "2a", 0, 0, 0], ["V", "4e", 0.2594, 0.2202, 0.3299], ["P", "4e", 0.2517, 0.6204, 0.1245], ["O", "4e", 0.0584, 0.7503, 0.6217], ["O", "4e", 0.2365, 0.1635, 0.1146], ["O", "4e", 0.2282, 0.0067, 0.7901], ["O", "4e", 0.258, 0.5088, 0.9516], ["O", "4e", 0.4437, 0.7438, 0.142]], "relaxed_in": "r²SCAN+U (U = 2.5 eV on Fe and 1 eV on V)", "starting_structure": "a guess, made by putting other elements into another crystal's structure, and relaxing or resizing it with learned potentials"}, "values": {"magnetic_order": "antiferromagnetic", "kind_of_order_is_decided_in_this_method": true, "net_moment_μB_per_formula_unit": 0.0, "site_moments_μB": {"Fe": [3.46, -3.46], "V": [0.76, -0.76], "O2": [0.09, -0.09]}, "list_of_orders": [{"order": "the ground state's order (spins opposed in none of the Fe–V pairs at 2.92 Å, all of the V–V pairs at 4.92 Å, none at 5.07 Å and all at 5.11 Å)", "energy_meV_per_magnetic_atom": -1.7}, {"order": "spins opposed in half of the Fe–V pairs at 2.92 Å, half of the V–V pairs at 4.92 Å, half at 5.07 Å and all at 5.11 Å", "energy_meV_per_magnetic_atom": 0.0}, {"order": "parallel spins", "energy_meV_per_magnetic_atom": 0}, {"order": "spins opposed in all of the Fe–V pairs at 2.92 Å, all of the V–V pairs at 4.92 Å, none at 5.07 Å and all at 5.11 Å", "energy_meV_per_magnetic_atom": 17.4}, {"order": "Fe opposed to V (spins opposed in all of the Fe–V pairs at 2.92 Å, none of the V–V pairs at 4.92 Å, none at 5.07 Å and none at 5.11 Å)", "energy_meV_per_magnetic_atom": 18.8}]}, "ground_state": {"method": "r²SCAN+U", "program": "dft", "energy_above_hull_meV_per_atom": 0}, "notes_on_the_results": {"notes": ["By their coarse meshes of k-points, the list's energies can be several meV off.", "Spins are parallel out to 3.73 Å, and opposed in all of the V–V pairs at 4.92 Å and in none at 5.07 Å. The spins form (100) layers 1.6 to 3.1 Å apart, three up and three down.", "This is the lowest state found from 21 collinear starts. The list's distances and energies, per Fe or V atom, are from rougher runs with fewer k-points, on the structure relaxed from parallel spins. With the full k-points, and relaxed only where that promised a gain, this state lies 1.7 meV per Fe or V atom below parallel spins. Relaxing this order promised next to no gain, so its structure is the one to which the parallel start relaxed. The list leaves out further states, from +1.9 up.", "The electrons with a U may settle in several states, and this is the lowest that a search found in this cell."]}}